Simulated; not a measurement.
{"formula": "CaLa2HfP4", "space_group": "P2/m", "property": "optical response and colour of a metal", "method": {"name": "r²SCAN", "program": "dft", "known_error": "In our tests on 21 metals, its reflectance near 633 nm missed the measured one by 4 percentage points in the median, but by 19 to 28 in copper, TiN and AuAl₂, and in an earlier test by 38 in VN."}, "notes": ["The spectrum is that of independent particles, without local fields or spin–orbit coupling. The free electrons' damping isn't calculated, but taken as 0.1 eV. The transitions between bands are smeared by 0.1 eV, and their lifetimes, which would smooth peaks and dips, are left out.", "A reflectance is a flat surface's at normal incidence, and the colour is that of its mirror reflection in daylight. They and ε are means over polarisations. The film is free-standing and has that mean ε, and the sunlight is AM1.5G. The sphere is far smaller than the wavelength, and a value for a range is a mean over photon energy. The dip is the lowest clear local minimum from 390 to 750 nm, and its place is only rough.", "r²SCAN misplaces the f levels of La, so the transitions from or to them are unreliable.", "The lowest plasmon is taken as the first energy at which ε₁ rises through zero with an ε₂ under 2, or under 5 if that zero is sharp. The strongest peak of energy loss can lie far higher. Over 8 eV ε₁ often grazes zero, so the plasmon can be many eV wide, and another zero could have counted. Its energy hasn't been tested against measurement."], "structure": {"cell": {"a": 7.02, "b": 4.083, "c": 7.126, "beta": 109.16}, "sites": [["Ca", "1a", 0, 0, 0], ["La", "1e", 0.5, 0.5, 0], ["La", "1g", 0.5, 0, 0.5], ["Hf", "1f", 0, 0.5, 0.5], ["P", "2m", 0.2222, 0, 0.7276], ["P", "2n", 0.2305, 0.5, 0.2621]], "relaxed_in": "r²SCAN", "starting_structure": "a calculated one from the Alexandria database"}, "values": {"unscreened_plasma_energy_of_free_electrons_eV": 1.53, "least_unscreened_plasma_energy_over_polarisations_eV": 1.34, "polarisation_of_plasmon_and_onset": "in the direction in which the crystal conducts best", "lowest_plasmon_eV": 15.63, "interband_onset_eV": null, "reflectance_percent": {"450 nm": 33, "550 nm": 36, "633 nm": 37, "650 nm": 37}, "permittivity_at_633_nm": {"ε1": 8.1, "ε2": 10}, "dip_in_reflectance": {"wavelength_nm": 450, "reflectance_percent": 33}, "interband_ε2": {"0.5 eV": 5.3, "0.75 eV": 9.9, "1 eV": 12, "1.25 eV": 11, "1.5 eV": 11, "2 eV": 10, "3 eV": 8.6, "5 eV": 8.5}, "colour_CIELAB": {"L*": 66, "a*": 0, "b*": 3, "C*": 3}, "sunlight_absorbed_by_an_opaque_piece_percent": 63, "daylight_through_a_10_nm_film_percent": 40, "width_of_hyperbolic_range_eV": 0.0, "absorption_of_a_small_sphere_in_water_um2_per_um3": {"400 to 700 nm": 12, "700 to 1350 nm": 5.0}, "mean_interband_ε2_from_800_to_2500_nm": 10}, "ground_state": {"method": "r²SCAN", "program": "dft", "energy_above_hull_meV_per_atom": 89, "magnetic_order": "none"}, "notes_on_the_results": {"notes": ["The free electrons' plasma energy is 1.53 eV (1.6 along b, 1.6 at 43° from a and 1.3 at 24° from c). The plasmon is given for light polarised in the direction in which the crystal conducts best. That polarisation's ε₁ first rises through zero at 0.42 eV, but with an ε₂ of 8.1 that is too damped to count as a plasmon. The lowest zero that is sharp, or has little loss, is the plasmon at 15.63 eV.", "Up to 8 eV, the mean ε₂ of the transitions between bands has local peaks of 12 at 1.0 eV and 10 at 4.1 eV. For light polarised in the direction in which the crystal conducts best, the ε₂ of the transitions between bands is already over 1 at 0.3 eV, the lowest energy that is looked at, so no onset is given. A clear window, in which it stays under 1 just above the plasmon, is looked for only where the plasmon lies under 5 eV.", "At 633 nm, depending on the polarisation, the reflectance runs from 35 to 38%, a contrast of 3 points.", "The absorption of a small sphere of it in water has no strong, clear peak between 0.5 and 5 eV, but rises to 46 μm² per μm³ by 5 eV. The sphere's plasmon needs ε₁ near −3.5 and a small ε₂.", "From 5.71 eV to 7.15 eV, ε₁ is negative for one polarisation and positive for another, and that is the widest of several such stretches. But to count as hyperbolic it has to be larger in size than ε₂ in both, and no such range is 0.05 eV wide. Within that stretch it comes nearest at 6.00 eV, where ε is −1.0 + 7.2i along b and 1.3 + 7.5i at 53° from c."]}, "run_times": {"this_property": ["r²SCAN single point with independent-particle optics (8 atoms, 324 k-points, 129 bands, k·p interpolation between the k-points): 2.1 min on 4 vCPUs (AMD EPYC)."]}}